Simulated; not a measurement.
{"formula": "NaBaPt2Pb4", "space_group": "Amm2", "property": "orbital make-up of the electronic states", "method": {"name": "r²SCAN, with Löwdin's projections of the states", "program": "our DFT code", "known_error": "In our tests on 61 crystals, our DFT code and VASP agreed within 0.05 eV on a centre and 1 point on a share nine times in ten, but another choice of orbitals often changes a share by 10 to 60% of itself, and typically moves a centre by 0.1 eV, or by 0.3 for an early metal's d and 0.7 for a metal's p."}, "notes": ["Our DFT code projects the states on free atoms' orbitals, made orthogonal by Löwdin's method, and our own script averages over energy, so counts and shares are approximate.", "A shell's centre is the mean energy of the middle 80% of its filled states, over all its element's atoms, and its marks are the means around their 10% and 90% points. Its count includes its share of the bonds, so a formally empty shell has one too.", "Energies are from the Fermi level, and states are counted down to −12 eV, or −17 for Ba 5p, Pb 6s and Pb 6p. A shell may have gaps between its marks, so its centre is a mean and needn't be a level. Weight in a distant band can pull a mark far out, and the centre too.", "Densities of states are of both spins, and are converged to about 5%, except beside narrow peaks and in dips. Those at the Fermi level are averaged over about 0.1 eV, so beside a steep edge they take in its tail.", "The rest of the states lies in shells that aren't named, such as most elements' outer s, or in no orbital, as between the atoms. Most metals' empty p shells aren't projected on, so their neighbours' counts and shares take in part of that weight.", "The empty d shell of Ba is projected on for the shares, and not for the counts.", "The d shell of Ba is wide enough to take in part of the neighbours' states, so its weight at the Fermi level can be too high.", "These states are calculated without spin–orbit coupling, which would split Ba 5p, Pb 6p and Pt 5d."], "structure": {"cell": {"a": 8.02, "b": 4.563, "c": 11.863}, "sites": [["Na", "2a", 0, 0, 0], ["Ba", "2b", 0.5, 0, 0.1228], ["Pt", "2a", 0, 0, 0.2714], ["Pt", "2b", 0.5, 0, 0.8492], ["Pb", "4c", 0.1964, 0, 0.7142], ["Pb", "4c", 0.2897, 0, 0.4142]], "relaxed_in": "r²SCAN", "starting_structure": "a calculated one from the Open Quantum Materials Database"}, "values": {"filled_shells": {"Ba 5p": {"electrons_per_atom": 5.9, "centre_eV": -13.98, "lower_mark_eV": -14.1, "upper_mark_eV": -13.3}, "Pt 5d": {"electrons_per_atom": 9.1, "centre_eV": -2.96, "lower_mark_eV": -4.0, "upper_mark_eV": -1.7}, "Pb 6s": {"electrons_per_atom": 1.7, "centre_eV": -8.48, "lower_mark_eV": -10.3, "upper_mark_eV": -3.2}, "Pb 6p": {"electrons_per_atom": 2.7, "centre_eV": -2.61, "lower_mark_eV": -6.6, "upper_mark_eV": -0.5}}, "states_at_the_fermi_level_per_eV_per_atom": 0.33, "mean_states_per_eV_per_atom_in_ranges_from_the_fermi_level": {"−1.5 to 0 eV": 0.51, "−0.3 to 0 eV": 0.36, "0 to 0.3 eV": 0.35, "0 to 1.5 eV": 0.34}, "shares_at_the_fermi_level_percent": {"Pb 6p": 56, "Pt 5d": 15, "Ba 5d": 13, "Pb 6s": 7, "the rest": 8}, "states_at_the_fermi_level_per_eV_per_atom_of_its_element": {"Ba 5d": 0.34, "Pt 5d": 0.2, "Pb 6s": 0.045, "Pb 6p": 0.37}}, "ground_state": {"method": "r²SCAN", "program": "our DFT code", "energy_above_hull_meV_per_atom": 2, "magnetic_order": "none"}, "notes_on_the_results": {"notes": ["Within 1.5 eV of the Fermi level the density of states, per eV and atom and averaged over about 0.1 eV, is highest (0.62) at −0.85 eV. Within 1.5 eV of the Fermi level it is lowest (0.25) at +1.00 eV."]}, "run_times": {"this_property": ["Our DFT code, r²SCAN single point with density of states, 2 runs (8 atoms, 320 k-points, 2,048-point k-mesh for the density of states): 77 to 80 s each on 16 vCPUs (Intel Xeon).", "Of these, the runs added for the analysis of the shells (methods run: r²SCAN) used 21 vCPU-minutes.", "Of these, the runs added for the analysis of the Fermi level (methods run: r²SCAN) used 21 vCPU-minutes.", "A calculation may also rest on runs that weren't added for it."]}}